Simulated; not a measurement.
{"formula": "CuScO2", "space_group": "P6_3/mmc", "property": "Bader charges", "method": {"name": "r²SCAN, with Bader's analysis of the density", "program": "our DFT code", "known_error": "In our tests on over 100 crystals, our DFT code's and VASP's mean charges of an element differed by 0.01 e in the median, and by about 0.3 e at most, in perchlorates, where our DFT code's match a calculation with all the electrons."}, "notes": ["A Bader charge is not an oxidation state: in a salt it's usually smaller, and in an alloy it also counts how the atoms share the space.", "Our own script averages the atoms' charges, and gives any maximum of the density on a bond between two like atoms of a non-metal or metalloid to those atoms.", "The remaining notes are on the crystal's structure and ground state.", "r²SCAN binds monovalent Cu in oxides too weakly against divalent Cu and the metal, by about 0.1 eV for each Cu atom in our test against measurement. So it makes Cu₂O unstable against CuO and Cu, though the real one is stable.", "r²SCAN puts Cu's and Ag's filled d levels too high, so such a compound's gap is typically 0.8 to 1.5 eV too narrow, and can close."], "structure": {"cell": {"a": 3.216, "c": 11.351}, "sites": [["Cu", "2c", "1/3", "2/3", 0.25], ["Sc", "2a", 0, 0, 0], ["O", "4f", "1/3", "2/3", 0.0895]], "relaxed_in": "r²SCAN", "starting_structure": "a measured one from the Crystallography Open Database"}, "values": {"mean_charges_e": {"Cu": 0.58, "Sc": 2.09, "O": -1.34}, "mean_basin_volumes_Å3": {"Cu": 16.3, "Sc": 8.4, "O": 13.1}}, "ground_state": {"method": "r²SCAN", "program": "our DFT code", "energy_above_hull_meV_per_atom": 12, "magnetic_order": "none"}, "run_times": {"this_property": ["Our DFT code, r²SCAN single point with Bader charges (8 atoms, 576 k-points): 4 s on 4 vCPUs (AMD EPYC)."]}}